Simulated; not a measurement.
{"formula": "HfTa14Nb", "space_group": "Cmmm", "property": "electric field gradients and quadrupole couplings", "method": {"name": "r²SCAN", "program": "dft", "known_error": "In our tests on 74 crystals, 83 quadrupole couplings of various elements lay typically 10% from the measured ones, and within 25% four times in five, though small ones can be far off."}, "notes": ["The gradients are for atoms at rest. Vzz is the tensor's principal value of largest size. A coupling is the size of eQVzz/h, for the isotope's tabulated quadrupole moment Q (Stone, IAEA, INDC(NDS)-0833, 2021). A site's number counts its element's sites in the structure's order.", "Spin–orbit coupling is left out, which can move the gradients at and beside Hf and Ta. In our tests it moved some heavy elements' by next to nothing, and Bi's in Bi₂Se₃ by over half."], "caution": "Some of these results are doubtful; see the notes after them.", "structure": {"cell": {"a": 6.637, "b": 9.391, "c": 9.365}, "sites": [["Hf", "2a", 0, 0, 0], ["Ta", "2c", 0.5, 0, 0.5], ["Ta", "2d", 0, 0, 0.5], ["Ta", "4e", 0.25, 0.25, 0], ["Ta", "4f", 0.25, 0.25, 0.5], ["Ta", "8n", 0, 0.2458, 0.2507], ["Ta", "8o", 0.257, 0, 0.2542], ["Nb", "2b", 0.5, 0, 0]], "relaxed_in": "r²SCAN", "starting_structure": "a calculated one from the Alexandria database"}, "values": {"sites": {"Hf": {"Vzz_1e21_V_per_m2": 3.6, "asymmetry": 0.4, "isotope": "177Hf", "quadrupole_coupling_size_MHz": 293, "highest_NQR_line_MHz": 61.8}, "Ta1": {"Vzz_1e21_V_per_m2": -2.85, "asymmetry": 0.61, "isotope": "181Ta", "quadrupole_coupling_size_MHz": 218, "highest_NQR_line_MHz": 44.9}, "Ta2": {"Vzz_1e21_V_per_m2": 2.36, "asymmetry": 0.62, "isotope": "181Ta", "quadrupole_coupling_size_MHz": 181, "highest_NQR_line_MHz": 37.2}, "Ta3": {"Vzz_1e21_V_per_m2": 11.6, "asymmetry": 0.49, "isotope": "181Ta", "quadrupole_coupling_size_MHz": 893, "highest_NQR_line_MHz": 187}, "Ta4": {"Vzz_1e21_V_per_m2": -2.71, "asymmetry": 0.36, "isotope": "181Ta", "quadrupole_coupling_size_MHz": 208, "highest_NQR_line_MHz": 44.0}, "Ta5": {"Vzz_1e21_V_per_m2": null}, "Ta6": {"Vzz_1e21_V_per_m2": 5.7, "asymmetry": 0.45, "isotope": "181Ta", "quadrupole_coupling_size_MHz": 437, "highest_NQR_line_MHz": 91.8}, "Nb": {"Vzz_1e21_V_per_m2": 1.75, "asymmetry": 0.64, "Vzz_axis": "along a", "isotope": "93Nb", "quadrupole_coupling_size_MHz": 13.5, "highest_NQR_line_MHz": 2.18}}}, "ground_state": {"method": "r²SCAN", "program": "dft", "energy_above_hull_meV_per_atom": 39, "magnetic_order": "none"}, "notes_on_the_results": {"notes": ["In 10²¹ V/m², Vzz comes out as +1.57 (asymmetry 0.36) at Ta5. That isn't given as a value, since it changes much with the k-points.", "At Nb, a coarser mesh of k-points changes the gradient by 8%.", "By Löwdin's projections, Nb's d orbitals hold 4.44 electrons, and dxy + dx²−y² − (dxz + dyz)/2 − dz² is +0.01, with z along the axis of Vzz. These counts move charge from anions to cations, so they compare only between sites with like neighbours, and to about 0.03 electron. A positive imbalance makes Vzz more positive, but uneven p orbitals, which aren't counted, often outweigh it.", "At Hf, Ta1, Ta2, Ta3, Ta4 and Ta6, a coarser mesh of k-points may change the gradient by up to a quarter, or by 0.04 × 10²¹ V/m² where it is small."]}, "run_times": {"this_property": ["r²SCAN single point with electric field gradients, 2 runs (16 atoms): 27 s (360 k-points) and 31 s (847 k-points) on 16 vCPUs (Intel Xeon).", "r²SCAN single point (16 atoms, 768 k-points): 61 s on 16 vCPUs (Intel Xeon).", "Together these used 32 vCPU-minutes."]}}